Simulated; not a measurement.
{"material": "amorphous Si₀.₆Ti₀.₄O₁.₇₁N₀.₁₉ on 4H-SiC", "family": "amorphous insulators on GaN and silicon carbide", "design": {"channel": "4H-SiC", "host": "Si", "guest": "Ti", "share": 0.4, "nitrogen": 0.1}, "what": "one periodic stack of amorphous Si₀.₆Ti₀.₄O₁.₇₁N₀.₁₉ and 4H-SiC(0001), with two interfaces", "formula": "Ti14C120H24N8O70Si141", "method": "Quenched from the melt with the learned potential PET-MAD, and partly relaxed in r²SCAN with the channel's inner planes held. The barriers use this stack's line-up, HSE06 edges for the channel, and dielectric-dependent PBE0 edges for the vibrating glass. The channel is two mirrored halves, whose backs are capped with hydrogen and face each other across a gap.", "check_against_measurements": {"summary": "Barriers for holes were compared with 18 photoemission values from three groups, mostly of simple oxides on GaN. A change of insulator within one group's values was 0.63 eV off, against 1.03 eV for predicting no change, but among the metal oxides alone it was hardly better than predicting no change. Barriers for electrons failed the same check (1.6 eV off, no better than no change), and oxynitrides, the interface's own dipole and the other properties are unchecked.", "properties": {"barrier for holes": {"bar": "missed, with an error in a change of 0.63 eV, where 0.5 was allowed and predicting no change gives 1.03", "least_change_taken_as_resolved": "0.65 eV"}}, "failed": {"barrier for electrons": "an error in a change of 1.63 eV, against a bar of 0.50 and 1.60 for predicting no change"}}, "known_limit": "Against 12 measured cases on GaN and SiC, ten of this method's conduction edges were within about 0.8 eV, as often high as low. MgO's was about 3 eV too low, and that of an oxide of Al and Ti 1.5 eV too high. So a change in the barrier for electrons between insulators was no better than predicting none.", "caveats": ["By our own rule, a cell is partly crystallised if its cations' strongest Bragg peak is over half a perfect crystal's. Glassy ones have 0.15 to 0.4 of it, and some lie between.", "The hybrid's gaps of these glasses can miss those of real films by about 2 eV either way. Silica's is 9.9 eV against a measured 8.9 (Afanas'ev and Stesmans, 2000), and MgO's barriers on GaN are 2.3 eV for holes and 0.1 for electrons, against a measured 1.2 and 2.8 (Supardan and colleagues, 2019)."], "against_photoemission": "This very pair wasn't compared. In the check's SiO₂ on 4H-SiC, the insulator's conduction edge over the channel's valence edge is 0.13 eV above one group's measured value, and the barrier for holes is 0.88 eV above one group's measured value. Nitrogen moves the valence edge, and this design may miss by another amount.", "quench_ps": 13.8, "partly_crystallised": false, "strongest_bragg_peak_of_the_cations": 0.397, "barriers_ev": {"electrons": 0.824, "holes": 2.043}, "r2scan_gap_at_one_k_point_ev": 2.005, "largest_force_left_ev_angstrom": 0.07, "structure_from_learned_potential": {"lattice_angstrom": [[9.228, 5.328, 0.0], [-9.228, 5.328, 0.0], [0.0, 0.0, 44.82]], "sites_fractional": [["Si", 0.9954, 0.4997, 0.6137], ["Si", 0.1583, 0.8311, 0.611], ["Si", 0.9989, 0.9977, 0.6098], ["Si", 0.1677, 0.3381, 0.6125], ["Si", 0.3351, 0.6721, 0.6128], ["Si", 0.3356, 0.1668, 0.6122], ["Si", 0.5023, 0.504, 0.6109], ["Si", 0.6624, 0.835, 0.6116], ["Si", 0.4989, 0.0017, 0.6101], ["Si", 0.6628, 0.3314, 0.6111], ["Si", 0.8331, 0.6714, 0.6111], ["Si", 0.8345, 0.1645, 0.6125], ["C", 0.1645, 0.6651, 0.599], ["C", 0.3297, 0.9986, 0.5973], ["C", 0.1675, 0.1687, 0.5991], ["C", 0.333, 0.5038, 0.5982], ["C", 0.4991, 0.8351, 0.597], ["C", 0.4981, 0.3337, 0.597], ["C", 0.6683, 0.6725, 0.5969], ["C", 0.8316, 0.9985, 0.5976], ["C", 0.6687, 0.1674, 0.5972], ["C", 0.8307, 0.5013, 0.5988], ["C", 0.997, 0.8335, 0.5953], ["C", 0.9986, 0.3346, 0.5987], ["Si", 0.1663, 0.6659, 0.556], ["Si", 0.3325, 0.9998, 0.5553], ["Si", 0.1674, 0.1674, 0.5558], ["Si", 0.333, 0.5009, 0.5557], ["Si", 0.4999, 0.8333, 0.555], ["Si", 0.4995, 0.3332, 0.5553], ["Si", 0.6674, 0.6683, 0.5551], ["Si", 0.8324, 0.9991, 0.5552], ["Si", 0.6674, 0.1668, 0.5553], ["Si", 0.8329, 0.5002, 0.5558], ["Si", 0.9992, 0.8332, 0.5544], ["Si", 0.9997, 0.3339, 0.5559], ["C", 0.1667, 0.5, 0.5413], ["C", 0.3333, 0.8333, 0.5413], ["C", 0.1667, 1.0, 0.5413], ["C", 0.3333, 0.3333, 0.5413], ["C", 0.5, 0.6667, 0.5413], ["C", 0.5, 0.1667, 0.5413], ["C", 0.6667, 0.5, 0.5413], ["C", 0.8333, 0.8333, 0.5413], ["C", 0.6667, 1.0, 0.5413], ["C", 0.8333, 0.3333, 0.5413], ["C", 0.0, 0.6667, 0.5413], ["C", 0.0, 0.1667, 0.5413], ["Si", 0.1667, 0.5, 0.4991], ["Si", 0.3333, 0.8333, 0.4991], ["Si", 0.1667, 1.0, 0.4991], ["Si", 0.3333, 0.3333, 0.4991], ["Si", 0.5, 0.6667, 0.4991], ["Si", 0.5, 0.1667, 0.4991], ["Si", 0.6667, 0.5, 0.4991], ["Si", 0.8333, 0.8333, 0.4991], ["Si", 0.6667, 1.0, 0.4991], ["Si", 0.8333, 0.3333, 0.4991], ["Si", 0.0, 0.6667, 0.4991], ["Si", 0.0, 0.1667, 0.4991], ["C", 0.1667, 0.6667, 0.485], ["C", 0.3333, 0.0, 0.485], ["C", 0.1667, 0.1667, 0.485], ["C", 0.3333, 0.5, 0.485], ["C", 0.5, 0.8333, 0.485], ["C", 0.5, 0.3333, 0.485], ["C", 0.6667, 0.6667, 0.485], ["C", 0.8333, 0.0, 0.485], ["C", 0.6667, 0.1667, 0.485], ["C", 0.8333, 0.5, 0.485], ["C", 0.0, 0.8333, 0.485], ["C", 0.0, 0.3333, 0.485], ["Si", 0.1667, 0.6667, 0.4429], ["Si", 0.3333, 0.0, 0.4429], ["Si", 0.1667, 0.1667, 0.4429], ["Si", 0.3333, 0.5, 0.4429], ["Si", 0.5, 0.8333, 0.4429], ["Si", 0.5, 0.3333, 0.4429], ["Si", 0.6667, 0.6667, 0.4429], ["Si", 0.8333, 0.0, 0.4429], ["Si", 0.6667, 0.1667, 0.4429], ["Si", 0.8333, 0.5, 0.4429], ["Si", 0.0, 0.8333, 0.4429], ["Si", 0.0, 0.3333, 0.4429], ["C", 1.0, 0.5, 0.429], ["C", 0.1667, 0.8333, 0.429], ["C", 0.0, 0.0, 0.429], ["C", 0.1667, 0.3333, 0.429], ["C", 0.3333, 0.6667, 0.429], ["C", 0.3333, 0.1667, 0.429], ["C", 0.5, 0.5, 0.429], ["C", 0.6667, 0.8333, 0.429], ["C", 0.5, 1.0, 0.429], ["C", 0.6667, 0.3333, 0.429], ["C", 0.8333, 0.6667, 0.429], ["C", 0.8333, 0.1667, 0.429], ["Si", 1.0, 0.5, 0.3867], ["Si", 0.1667, 0.8333, 0.3867], ["Si", 0.0, 0.0, 0.3867], ["Si", 0.1667, 0.3333, 0.3867], ["Si", 0.3333, 0.6667, 0.3867], ["Si", 0.3333, 0.1667, 0.3867], ["Si", 0.5, 0.5, 0.3867], ["Si", 0.6667, 0.8333, 0.3867], ["Si", 0.5, 1.0, 0.3867], ["Si", 0.6667, 0.3333, 0.3867], ["Si", 0.8333, 0.6667, 0.3867], ["Si", 0.8333, 0.1667, 0.3867], ["C", 0.1667, 0.6667, 0.3726], ["C", 0.3333, 0.0, 0.3726], ["C", 0.1667, 0.1667, 0.3726], ["C", 0.3333, 0.5, 0.3726], ["C", 0.5, 0.8333, 0.3726], ["C", 0.5, 0.3333, 0.3726], ["C", 0.6667, 0.6667, 0.3726], ["C", 0.8333, 0.0, 0.3726], ["C", 0.6667, 0.1667, 0.3726], ["C", 0.8333, 0.5, 0.3726], ["C", 0.0, 0.8333, 0.3726], ["C", 0.0, 0.3333, 0.3726], ["H", 0.1667, 0.6667, 0.3488], ["H", 0.3333, 0.0, 0.3488], ["H", 0.1667, 0.1667, 0.3488], ["H", 0.3333, 0.5, 0.3488], ["H", 0.5, 0.8333, 0.3488], ["H", 0.5, 0.3333, 0.3488], ["H", 0.6667, 0.6667, 0.3488], ["H", 0.8333, 0.0, 0.3488], ["H", 0.6667, 0.1667, 0.3488], ["H", 0.8333, 0.5, 0.3488], ["H", 0.0, 0.8333, 0.3488], ["H", 0.0, 0.3333, 0.3488], ["Si", 0.992, 0.4949, 0.9991], ["Si", 0.1632, 0.8349, 0.0016], ["Si", 0.9999, 0.0019, 0.0015], ["Si", 0.1646, 0.335, 0.0008], ["Si", 0.3298, 0.6691, 0.9988], ["Si", 0.3393, 0.1689, 0.9986], ["Si", 0.4958, 0.5016, 0.0002], ["Si", 0.6654, 0.8374, 0.0005], ["Si", 0.4994, 0.9995, 0.0002], ["Si", 0.6654, 0.3341, 0.0027], ["Si", 0.8348, 0.6706, 0.0005], ["Si", 0.8302, 0.1682, 0.9981], ["C", 0.1615, 0.6658, 0.0129], ["C", 0.3324, 1.0, 0.0137], ["C", 0.1702, 0.1688, 0.0129], ["C", 0.3307, 0.5033, 0.0145], ["C", 0.4966, 0.8329, 0.0142], ["C", 0.4982, 0.3359, 0.0144], ["C", 0.6659, 0.6686, 0.0129], ["C", 0.8335, 0.0034, 0.014], ["C", 0.6649, 0.166, 0.0151], ["C", 0.8315, 0.5027, 0.0144], ["C", 0.9993, 0.8352, 0.0156], ["C", 0.9965, 0.3319, 0.0137], ["Si", 0.1657, 0.6661, 0.0558], ["Si", 0.3335, 0.0003, 0.0562], ["Si", 0.1679, 0.1673, 0.0558], ["Si", 0.3329, 0.501, 0.0562], ["Si", 0.4992, 0.8332, 0.0562], ["Si", 0.499, 0.3335, 0.0564], ["Si", 0.6665, 0.667, 0.0559], ["Si", 0.8333, 0.0011, 0.0561], ["Si", 0.6667, 0.166, 0.0565], ["Si", 0.8334, 0.5007, 0.0564], ["Si", 0.9999, 0.8335, 0.057], ["Si", 0.9988, 0.3327, 0.0559], ["C", 0.1667, 0.5, 0.0701], ["C", 0.3333, 0.8333, 0.0701], ["C", 0.1667, 1.0, 0.0701], ["C", 0.3333, 0.3333, 0.0701], ["C", 0.5, 0.6667, 0.0701], ["C", 0.5, 0.1667, 0.0701], ["C", 0.6667, 0.5, 0.0701], ["C", 0.8333, 0.8333, 0.0701], ["C", 0.6667, 1.0, 0.0701], ["C", 0.8333, 0.3333, 0.0701], ["C", 0.0, 0.6667, 0.0701], ["C", 0.0, 0.1667, 0.0701], ["Si", 0.1667, 0.5, 0.1124], ["Si", 0.3333, 0.8333, 0.1124], ["Si", 0.1667, 1.0, 0.1124], ["Si", 0.3333, 0.3333, 0.1124], ["Si", 0.5, 0.6667, 0.1124], ["Si", 0.5, 0.1667, 0.1124], ["Si", 0.6667, 0.5, 0.1124], ["Si", 0.8333, 0.8333, 0.1124], ["Si", 0.6667, 1.0, 0.1124], ["Si", 0.8333, 0.3333, 0.1124], ["Si", 0.0, 0.6667, 0.1124], ["Si", 0.0, 0.1667, 0.1124], ["C", 0.1667, 0.6667, 0.1264], ["C", 0.3333, 0.0, 0.1264], ["C", 0.1667, 0.1667, 0.1264], ["C", 0.3333, 0.5, 0.1264], ["C", 0.5, 0.8333, 0.1264], ["C", 0.5, 0.3333, 0.1264], ["C", 0.6667, 0.6667, 0.1264], ["C", 0.8333, 0.0, 0.1264], ["C", 0.6667, 0.1667, 0.1264], ["C", 0.8333, 0.5, 0.1264], ["C", 0.0, 0.8333, 0.1264], ["C", 0.0, 0.3333, 0.1264], ["Si", 0.1667, 0.6667, 0.1685], ["Si", 0.3333, 0.0, 0.1685], ["Si", 0.1667, 0.1667, 0.1685], ["Si", 0.3333, 0.5, 0.1685], ["Si", 0.5, 0.8333, 0.1685], ["Si", 0.5, 0.3333, 0.1685], ["Si", 0.6667, 0.6667, 0.1685], ["Si", 0.8333, 0.0, 0.1685], ["Si", 0.6667, 0.1667, 0.1685], ["Si", 0.8333, 0.5, 0.1685], ["Si", 0.0, 0.8333, 0.1685], ["Si", 0.0, 0.3333, 0.1685], ["C", 1.0, 0.5, 0.1825], ["C", 0.1667, 0.8333, 0.1825], ["C", 0.0, 0.0, 0.1825], ["C", 0.1667, 0.3333, 0.1825], ["C", 0.3333, 0.6667, 0.1825], ["C", 0.3333, 0.1667, 0.1825], ["C", 0.5, 0.5, 0.1825], ["C", 0.6667, 0.8333, 0.1825], ["C", 0.5, 1.0, 0.1825], ["C", 0.6667, 0.3333, 0.1825], ["C", 0.8333, 0.6667, 0.1825], ["C", 0.8333, 0.1667, 0.1825], ["Si", 1.0, 0.5, 0.2247], ["Si", 0.1667, 0.8333, 0.2247], ["Si", 0.0, 0.0, 0.2247], ["Si", 0.1667, 0.3333, 0.2247], ["Si", 0.3333, 0.6667, 0.2247], ["Si", 0.3333, 0.1667, 0.2247], ["Si", 0.5, 0.5, 0.2247], ["Si", 0.6667, 0.8333, 0.2247], ["Si", 0.5, 1.0, 0.2247], ["Si", 0.6667, 0.3333, 0.2247], ["Si", 0.8333, 0.6667, 0.2247], ["Si", 0.8333, 0.1667, 0.2247], ["C", 0.1667, 0.6667, 0.2388], ["C", 0.3333, 0.0, 0.2388], ["C", 0.1667, 0.1667, 0.2388], ["C", 0.3333, 0.5, 0.2388], ["C", 0.5, 0.8333, 0.2388], ["C", 0.5, 0.3333, 0.2388], ["C", 0.6667, 0.6667, 0.2388], ["C", 0.8333, 0.0, 0.2388], ["C", 0.6667, 0.1667, 0.2388], ["C", 0.8333, 0.5, 0.2388], ["C", 0.0, 0.8333, 0.2388], ["C", 0.0, 0.3333, 0.2388], ["H", 0.1667, 0.6667, 0.2627], ["H", 0.3333, 0.0, 0.2627], ["H", 0.1667, 0.1667, 0.2627], ["H", 0.3333, 0.5, 0.2627], ["H", 0.5, 0.8333, 0.2627], ["H", 0.5, 0.3333, 0.2627], ["H", 0.6667, 0.6667, 0.2627], ["H", 0.8333, 0.0, 0.2627], ["H", 0.6667, 0.1667, 0.2627], ["H", 0.8333, 0.5, 0.2627], ["H", 0.0, 0.8333, 0.2627], ["H", 0.0, 0.3333, 0.2627], ["Si", 0.2921, 0.9019, 0.8046], ["O", 0.8455, 0.6958, 0.6484], ["O", 0.6256, 0.9178, 0.807], ["O", 0.1171, 0.818, 0.6458], ["O", 0.5336, 0.4195, 0.9014], ["Si", 0.503, 0.1589, 0.6622], ["Si", 0.6414, 0.3573, 0.8948], ["O", 0.9615, 0.4684, 0.9637], ["O", 0.1492, 0.8406, 0.9632], ["O", 0.3593, 0.9251, 0.8388], ["O", 0.6568, 0.3197, 0.9664], ["O", 0.1651, 0.7332, 0.8026], ["Ti", 0.9903, 0.5452, 0.8853], ["O", 0.9655, 0.3723, 0.905], ["O", 0.4907, 0.8786, 0.6998], ["O", 0.8064, 0.3914, 0.6988], ["Ti", 0.0219, 0.2631, 0.7941], ["O", 0.7827, 0.068, 0.708], ["O", 0.3734, 0.6718, 0.8106], ["O", 0.0902, 0.1485, 0.8094], ["O", 0.7426, 0.6538, 0.7472], ["O", 0.3587, 0.7071, 0.6493], ["O", 0.6424, 0.3023, 0.6472], ["O", 0.1713, 0.3442, 0.9644], ["O", 0.3055, 0.4494, 0.9067], ["Si", 0.1509, 0.3342, 0.6843], ["O", 0.0702, 0.4192, 0.6965], ["O", 0.5173, 0.8308, 0.8647], ["O", 0.1088, 0.6552, 0.9171], ["N", 0.8369, 0.1957, 0.81], ["O", 0.592, 0.4599, 0.6998], ["Si", 0.5239, 0.1739, 0.9483], ["Ti", 0.9479, 0.846, 0.8762], ["Si", 0.6481, 0.3481, 0.7114], ["O", 0.0102, 0.8169, 0.743], ["Si", 0.8226, 0.0725, 0.7426], ["O", 0.4898, 0.7663, 0.7566], ["Ti", 0.2658, 0.7836, 0.9347], ["O", 0.0027, 0.4521, 0.7916], ["N", 0.6052, 0.2113, 0.9153], ["Si", 0.6325, 0.8345, 0.8886], ["N", 0.5003, 0.0049, 0.6489], ["Si", 0.6681, 0.079, 0.7961], ["O", 0.9929, 0.9798, 0.6469], ["O", 0.3749, 0.1671, 0.9623], ["Si", 0.9975, 0.8439, 0.9499], ["O", 0.8623, 0.6971, 0.9641], ["O", 0.7799, 0.8548, 0.8743], ["Si", 0.8596, 0.8109, 0.7326], ["Si", 0.0003, 0.8476, 0.6671], ["Si", 0.4628, 0.5137, 0.8908], ["N", 0.508, 0.0073, 0.9607], ["Si", 0.6651, 0.9981, 0.9476], ["O", 0.7161, 0.452, 0.8039], ["Ti", 0.6245, 0.4976, 0.7694], ["O", 0.0838, 0.9854, 0.8535], ["O", 0.4558, 0.3769, 0.8], ["N", 0.809, 0.1597, 0.9595], ["O", 0.3415, 0.1972, 0.8412], ["O", 0.1743, 0.3515, 0.6486], ["Si", 0.9709, 0.487, 0.6863], ["O", 0.3537, 0.873, 0.9], ["Si", 0.5253, 0.762, 0.7916], ["O", 0.4521, 0.5141, 0.855], ["Ti", 0.1558, 0.5777, 0.8204], ["O", 0.2577, 0.8195, 0.733], ["Ti", 0.8768, 0.0358, 0.6779], ["O", 0.6626, 0.8598, 0.9647], ["O", 0.9436, 0.6817, 0.8688], ["O", 0.1975, 0.4186, 0.8151], ["O", 0.4554, 0.4649, 0.7491], ["O", 0.1323, 0.9172, 0.693], ["Ti", 0.5271, 0.2857, 0.8256], ["O", 0.8475, 0.1451, 0.6484], ["N", 0.3201, 0.6685, 0.9599], ["O", 0.529, 0.1869, 0.698], ["O", 0.5807, 0.6469, 0.7974], ["O", 0.553, 0.6759, 0.905], ["N", 0.5332, 0.5339, 0.6472], ["O", 0.6776, 0.0682, 0.7587], ["O", 0.8062, 0.475, 0.9069], ["Ti", 0.4004, 0.4999, 0.8167], ["O", 0.0051, 0.9853, 0.9653], ["Ti", 0.8413, 0.3357, 0.9345], ["O", 0.3017, 0.3872, 0.7009], ["Si", 0.493, 0.8541, 0.6646], ["O", 0.4768, 0.5006, 0.964], ["O", 0.98, 0.4958, 0.65], ["Ti", 0.8381, 0.3784, 0.8143], ["O", 0.36, 0.1611, 0.6487], ["O", 0.0075, 0.8683, 0.9153], ["O", 0.6438, 0.8436, 0.6507], ["O", 0.4167, 0.9475, 0.7796], ["O", 0.8305, 0.9279, 0.7505], ["Si", 0.182, 0.0873, 0.8263], ["Si", 0.1123, 0.801, 0.7182], ["O", 0.5325, 0.6548, 0.702], ["Ti", 0.3199, 0.4959, 0.9456], ["O", 0.2179, 0.6607, 0.8607], ["Si", 0.4598, 0.4911, 0.714], ["O", 0.6422, 0.3563, 0.7472], ["O", 0.6649, 0.9603, 0.913], ["O", 0.9691, 0.2092, 0.7552], ["O", 0.6452, 0.3397, 0.8587], ["N", 0.8592, 0.8369, 0.6939], ["O", 0.9706, 0.4693, 0.8453], ["Si", 0.3612, 0.8232, 0.8655], ["O", 0.0278, 0.6436, 0.7016], ["Ti", 0.4478, 0.8933, 0.7397], ["Ti", 0.6571, 0.6493, 0.6733], ["O", 0.0514, 0.1636, 0.692], ["O", 0.5938, 0.1722, 0.8087], ["O", 0.2166, 0.9991, 0.8013]]}, "structure_after_r2scan": {"lattice_angstrom": [[9.228, 5.328, 0.0], [-9.228, 5.328, 0.0], [0.0, 0.0, 44.82]], "sites_fractional": [["Si", 0.9984, 0.4998, 0.6136], ["Si", 0.1601, 0.8308, 0.6108], ["Si", 0.0008, 0.9972, 0.6098], ["Si", 0.1699, 0.3374, 0.6123], ["Si", 0.3364, 0.671, 0.6123], ["Si", 0.3385, 0.1662, 0.6122], ["Si", 0.5042, 0.5028, 0.611], ["Si", 0.6644, 0.8342, 0.6111], ["Si", 0.5004, 0.0005, 0.6099], ["Si", 0.6654, 0.3306, 0.6108], ["Si", 0.8352, 0.6704, 0.6109], ["Si", 0.8367, 0.1639, 0.6123], ["C", 0.1662, 0.6652, 0.5988], ["C", 0.3313, 0.9978, 0.5973], ["C", 0.1695, 0.1681, 0.5992], ["C", 0.3349, 0.5031, 0.5981], ["C", 0.5007, 0.8343, 0.5967], ["C", 0.5003, 0.3332, 0.597], ["C", 0.6697, 0.6714, 0.5969], ["C", 0.8336, 0.998, 0.5975], ["C", 0.6703, 0.1664, 0.5971], ["C", 0.833, 0.5004, 0.5988], ["C", 0.9988, 0.8332, 0.5953], ["C", 0.0008, 0.3344, 0.5988], ["Si", 0.1665, 0.6658, 0.556], ["Si", 0.3326, 0.9995, 0.5553], ["Si", 0.1678, 0.1671, 0.5559], ["Si", 0.3334, 0.5008, 0.5558], ["Si", 0.5001, 0.8333, 0.5549], ["Si", 0.4997, 0.3331, 0.5553], ["Si", 0.6676, 0.6682, 0.5551], ["Si", 0.8328, 0.999, 0.5552], ["Si", 0.6678, 0.1666, 0.5552], ["Si", 0.8332, 0.5, 0.5558], ["Si", 0.9994, 0.8332, 0.5544], ["Si", 0.9999, 0.3338, 0.556], ["C", 0.1667, 0.5, 0.5413], ["C", 0.3333, 0.8333, 0.5413], ["C", 0.1667, 1.0, 0.5413], ["C", 0.3333, 0.3333, 0.5413], ["C", 0.5, 0.6667, 0.5413], ["C", 0.5, 0.1667, 0.5413], ["C", 0.6667, 0.5, 0.5413], ["C", 0.8333, 0.8333, 0.5413], ["C", 0.6667, 1.0, 0.5413], ["C", 0.8333, 0.3333, 0.5413], ["C", 0.0, 0.6667, 0.5413], ["C", 0.0, 0.1667, 0.5413], ["Si", 0.1667, 0.5, 0.4991], ["Si", 0.3333, 0.8333, 0.4991], ["Si", 0.1667, 1.0, 0.4991], ["Si", 0.3333, 0.3333, 0.4991], ["Si", 0.5, 0.6667, 0.4991], ["Si", 0.5, 0.1667, 0.4991], ["Si", 0.6667, 0.5, 0.4991], ["Si", 0.8333, 0.8333, 0.4991], ["Si", 0.6667, 1.0, 0.4991], ["Si", 0.8333, 0.3333, 0.4991], ["Si", 0.0, 0.6667, 0.4991], ["Si", 0.0, 0.1667, 0.4991], ["C", 0.1667, 0.6667, 0.485], ["C", 0.3333, 0.0, 0.485], ["C", 0.1667, 0.1667, 0.485], ["C", 0.3333, 0.5, 0.485], ["C", 0.5, 0.8333, 0.485], ["C", 0.5, 0.3333, 0.485], ["C", 0.6667, 0.6667, 0.485], ["C", 0.8333, 0.0, 0.485], ["C", 0.6667, 0.1667, 0.485], ["C", 0.8333, 0.5, 0.485], ["C", 0.0, 0.8333, 0.485], ["C", 0.0, 0.3333, 0.485], ["Si", 0.1667, 0.6667, 0.4429], ["Si", 0.3333, 0.0, 0.4429], ["Si", 0.1667, 0.1667, 0.4429], ["Si", 0.3333, 0.5, 0.4429], ["Si", 0.5, 0.8333, 0.4429], ["Si", 0.5, 0.3333, 0.4429], ["Si", 0.6667, 0.6667, 0.4429], ["Si", 0.8333, 0.0, 0.4429], ["Si", 0.6667, 0.1667, 0.4429], ["Si", 0.8333, 0.5, 0.4429], ["Si", 0.0, 0.8333, 0.4429], ["Si", 0.0, 0.3333, 0.4429], ["C", 1.0, 0.5, 0.429], ["C", 0.1667, 0.8333, 0.429], ["C", 0.0, 0.0, 0.429], ["C", 0.1667, 0.3333, 0.429], ["C", 0.3333, 0.6667, 0.429], ["C", 0.3333, 0.1667, 0.429], ["C", 0.5, 0.5, 0.429], ["C", 0.6667, 0.8333, 0.429], ["C", 0.5, 1.0, 0.429], ["C", 0.6667, 0.3333, 0.429], ["C", 0.8333, 0.6667, 0.429], ["C", 0.8333, 0.1667, 0.429], ["Si", 1.0, 0.5, 0.3867], ["Si", 0.1667, 0.8333, 0.3867], ["Si", 0.0, 0.0, 0.3867], ["Si", 0.1667, 0.3333, 0.3867], ["Si", 0.3333, 0.6667, 0.3867], ["Si", 0.3333, 0.1667, 0.3867], ["Si", 0.5, 0.5, 0.3867], ["Si", 0.6667, 0.8333, 0.3867], ["Si", 0.5, 1.0, 0.3867], ["Si", 0.6667, 0.3333, 0.3867], ["Si", 0.8333, 0.6667, 0.3867], ["Si", 0.8333, 0.1667, 0.3867], ["C", 0.1667, 0.6667, 0.3726], ["C", 0.3333, 0.0, 0.3726], ["C", 0.1667, 0.1667, 0.3726], ["C", 0.3333, 0.5, 0.3726], ["C", 0.5, 0.8333, 0.3726], ["C", 0.5, 0.3333, 0.3726], ["C", 0.6667, 0.6667, 0.3726], ["C", 0.8333, 0.0, 0.3726], ["C", 0.6667, 0.1667, 0.3726], ["C", 0.8333, 0.5, 0.3726], ["C", 0.0, 0.8333, 0.3726], ["C", 0.0, 0.3333, 0.3726], ["H", 0.1667, 0.6667, 0.3488], ["H", 0.3333, 0.0, 0.3488], ["H", 0.1667, 0.1667, 0.3488], ["H", 0.3333, 0.5, 0.3488], ["H", 0.5, 0.8333, 0.3488], ["H", 0.5, 0.3333, 0.3488], ["H", 0.6667, 0.6667, 0.3488], ["H", 0.8333, 0.0, 0.3488], ["H", 0.6667, 0.1667, 0.3488], ["H", 0.8333, 0.5, 0.3488], ["H", 0.0, 0.8333, 0.3488], ["H", 0.0, 0.3333, 0.3488], ["Si", 0.9925, 0.4926, 0.9992], ["Si", 0.1638, 0.8329, 0.0016], ["Si", 0.0001, 0.9994, 0.001], ["Si", 0.1646, 0.3319, 0.0003], ["Si", 0.3307, 0.6667, 0.9988], ["Si", 0.3402, 0.1663, 0.9983], ["Si", 0.4969, 0.4991, 0.0], ["Si", 0.6659, 0.8346, 0.0005], ["Si", 0.5003, 0.9968, 0.0002], ["Si", 0.6658, 0.3321, 0.0024], ["Si", 0.8349, 0.6683, 0.0002], ["Si", 0.8302, 0.1649, 0.998], ["C", 0.1621, 0.664, 0.0127], ["C", 0.333, 0.9979, 0.0135], ["C", 0.1704, 0.1663, 0.0125], ["C", 0.3311, 0.5004, 0.0142], ["C", 0.4976, 0.8307, 0.0142], ["C", 0.499, 0.3338, 0.0142], ["C", 0.6663, 0.6665, 0.0128], ["C", 0.8341, 0.0008, 0.0139], ["C", 0.6656, 0.1646, 0.0149], ["C", 0.8319, 0.5007, 0.0141], ["C", 0.9997, 0.8333, 0.0154], ["C", 0.9972, 0.3298, 0.0136], ["Si", 0.1657, 0.6657, 0.0557], ["Si", 0.3335, 0.9999, 0.0561], ["Si", 0.168, 0.1667, 0.0556], ["Si", 0.3329, 0.5006, 0.0561], ["Si", 0.4992, 0.8327, 0.0561], ["Si", 0.4991, 0.3332, 0.0562], ["Si", 0.6666, 0.6665, 0.0558], ["Si", 0.8335, 0.0008, 0.056], ["Si", 0.6667, 0.1658, 0.0563], ["Si", 0.8332, 0.5003, 0.0562], ["Si", 0.9999, 0.8331, 0.0568], ["Si", 0.9988, 0.3321, 0.0558], ["C", 0.1667, 0.5, 0.0701], ["C", 0.3333, 0.8333, 0.0701], ["C", 0.1667, 1.0, 0.0701], ["C", 0.3333, 0.3333, 0.0701], ["C", 0.5, 0.6667, 0.0701], ["C", 0.5, 0.1667, 0.0701], ["C", 0.6667, 0.5, 0.0701], ["C", 0.8333, 0.8333, 0.0701], ["C", 0.6667, 1.0, 0.0701], ["C", 0.8333, 0.3333, 0.0701], ["C", 0.0, 0.6667, 0.0701], ["C", 0.0, 0.1667, 0.0701], ["Si", 0.1667, 0.5, 0.1124], ["Si", 0.3333, 0.8333, 0.1124], ["Si", 0.1667, 1.0, 0.1124], ["Si", 0.3333, 0.3333, 0.1124], ["Si", 0.5, 0.6667, 0.1124], ["Si", 0.5, 0.1667, 0.1124], ["Si", 0.6667, 0.5, 0.1124], ["Si", 0.8333, 0.8333, 0.1124], ["Si", 0.6667, 1.0, 0.1124], ["Si", 0.8333, 0.3333, 0.1124], ["Si", 0.0, 0.6667, 0.1124], ["Si", 0.0, 0.1667, 0.1124], ["C", 0.1667, 0.6667, 0.1264], ["C", 0.3333, 0.0, 0.1264], ["C", 0.1667, 0.1667, 0.1264], ["C", 0.3333, 0.5, 0.1264], ["C", 0.5, 0.8333, 0.1264], ["C", 0.5, 0.3333, 0.1264], ["C", 0.6667, 0.6667, 0.1264], ["C", 0.8333, 0.0, 0.1264], ["C", 0.6667, 0.1667, 0.1264], ["C", 0.8333, 0.5, 0.1264], ["C", 0.0, 0.8333, 0.1264], ["C", 0.0, 0.3333, 0.1264], ["Si", 0.1667, 0.6667, 0.1685], ["Si", 0.3333, 0.0, 0.1685], ["Si", 0.1667, 0.1667, 0.1685], ["Si", 0.3333, 0.5, 0.1685], ["Si", 0.5, 0.8333, 0.1685], ["Si", 0.5, 0.3333, 0.1685], ["Si", 0.6667, 0.6667, 0.1685], ["Si", 0.8333, 0.0, 0.1685], ["Si", 0.6667, 0.1667, 0.1685], ["Si", 0.8333, 0.5, 0.1685], ["Si", 0.0, 0.8333, 0.1685], ["Si", 0.0, 0.3333, 0.1685], ["C", 1.0, 0.5, 0.1825], ["C", 0.1667, 0.8333, 0.1825], ["C", 0.0, 0.0, 0.1825], ["C", 0.1667, 0.3333, 0.1825], ["C", 0.3333, 0.6667, 0.1825], ["C", 0.3333, 0.1667, 0.1825], ["C", 0.5, 0.5, 0.1825], ["C", 0.6667, 0.8333, 0.1825], ["C", 0.5, 1.0, 0.1825], ["C", 0.6667, 0.3333, 0.1825], ["C", 0.8333, 0.6667, 0.1825], ["C", 0.8333, 0.1667, 0.1825], ["Si", 1.0, 0.5, 0.2247], ["Si", 0.1667, 0.8333, 0.2247], ["Si", 0.0, 0.0, 0.2247], ["Si", 0.1667, 0.3333, 0.2247], ["Si", 0.3333, 0.6667, 0.2247], ["Si", 0.3333, 0.1667, 0.2247], ["Si", 0.5, 0.5, 0.2247], ["Si", 0.6667, 0.8333, 0.2247], ["Si", 0.5, 1.0, 0.2247], ["Si", 0.6667, 0.3333, 0.2247], ["Si", 0.8333, 0.6667, 0.2247], ["Si", 0.8333, 0.1667, 0.2247], ["C", 0.1667, 0.6667, 0.2388], ["C", 0.3333, 0.0, 0.2388], ["C", 0.1667, 0.1667, 0.2388], ["C", 0.3333, 0.5, 0.2388], ["C", 0.5, 0.8333, 0.2388], ["C", 0.5, 0.3333, 0.2388], ["C", 0.6667, 0.6667, 0.2388], ["C", 0.8333, 0.0, 0.2388], ["C", 0.6667, 0.1667, 0.2388], ["C", 0.8333, 0.5, 0.2388], ["C", 0.0, 0.8333, 0.2388], ["C", 0.0, 0.3333, 0.2388], ["H", 0.1667, 0.6667, 0.2627], ["H", 0.3333, 0.0, 0.2627], ["H", 0.1667, 0.1667, 0.2627], ["H", 0.3333, 0.5, 0.2627], ["H", 0.5, 0.8333, 0.2627], ["H", 0.5, 0.3333, 0.2627], ["H", 0.6667, 0.6667, 0.2627], ["H", 0.8333, 0.0, 0.2627], ["H", 0.6667, 0.1667, 0.2627], ["H", 0.8333, 0.5, 0.2627], ["H", 0.0, 0.8333, 0.2627], ["H", 0.0, 0.3333, 0.2627], ["Si", 0.301, 0.8882, 0.8061], ["O", 0.8483, 0.6945, 0.6481], ["O", 0.6303, 0.8985, 0.8063], ["O", 0.1198, 0.8183, 0.6457], ["O", 0.5309, 0.4015, 0.9018], ["Si", 0.5093, 0.1576, 0.6621], ["Si", 0.6451, 0.3472, 0.8951], ["O", 0.9644, 0.4654, 0.9635], ["O", 0.1494, 0.8369, 0.963], ["O", 0.3636, 0.9101, 0.8404], ["O", 0.6582, 0.316, 0.9659], ["O", 0.1777, 0.7196, 0.8021], ["Ti", 0.994, 0.535, 0.885], ["O", 0.968, 0.3647, 0.9053], ["O", 0.4922, 0.8662, 0.6995], ["O", 0.8195, 0.3972, 0.6987], ["Ti", 0.0116, 0.2416, 0.7948], ["O", 0.7833, 0.0582, 0.708], ["O", 0.3748, 0.6511, 0.8107], ["O", 0.0882, 0.1288, 0.8084], ["O", 0.7499, 0.6428, 0.7466], ["O", 0.3613, 0.7049, 0.6488], ["O", 0.6471, 0.3005, 0.6468], ["O", 0.1704, 0.3388, 0.9638], ["O", 0.3162, 0.4562, 0.9062], ["Si", 0.1589, 0.3342, 0.6841], ["O", 0.084, 0.4244, 0.6962], ["O", 0.5165, 0.8078, 0.8653], ["O", 0.1119, 0.6487, 0.9167], ["N", 0.8217, 0.1726, 0.8081], ["O", 0.5991, 0.453, 0.6991], ["Si", 0.5258, 0.1683, 0.9483], ["Ti", 0.9503, 0.8336, 0.8757], ["Si", 0.6588, 0.3453, 0.7112], ["O", 0.0166, 0.817, 0.7428], ["Si", 0.8186, 0.0582, 0.7428], ["O", 0.4829, 0.7489, 0.7566], ["Ti", 0.2655, 0.7766, 0.9353], ["O", 0.0002, 0.4318, 0.7926], ["N", 0.6088, 0.2013, 0.9155], ["Si", 0.6414, 0.8257, 0.8885], ["N", 0.5038, 0.0023, 0.6489], ["Si", 0.6401, 0.0504, 0.7953], ["O", 0.9938, 0.9773, 0.647], ["O", 0.3775, 0.1631, 0.9621], ["Si", 0.998, 0.8395, 0.9498], ["O", 0.8622, 0.6933, 0.9637], ["O", 0.7896, 0.8554, 0.8727], ["Si", 0.8622, 0.8025, 0.7326], ["Si", 0.0054, 0.8475, 0.6674], ["Si", 0.4724, 0.506, 0.8909], ["N", 0.5092, 0.0017, 0.9605], ["Si", 0.6656, 0.992, 0.9472], ["O", 0.719, 0.4402, 0.8039], ["Ti", 0.6295, 0.4867, 0.7694], ["O", 0.0889, 0.9664, 0.8524], ["O", 0.4572, 0.3625, 0.7991], ["N", 0.8087, 0.1537, 0.9593], ["O", 0.3409, 0.1868, 0.8407], ["O", 0.1786, 0.3504, 0.6483], ["Si", 0.9846, 0.4924, 0.6864], ["O", 0.359, 0.8604, 0.9006], ["Si", 0.5256, 0.7428, 0.7915], ["O", 0.4618, 0.4988, 0.8548], ["Ti", 0.1535, 0.5569, 0.8206], ["O", 0.2737, 0.8408, 0.7346], ["Ti", 0.8813, 0.0359, 0.6774], ["O", 0.6629, 0.8546, 0.9645], ["O", 0.9406, 0.6665, 0.8682], ["O", 0.1958, 0.3999, 0.8161], ["O", 0.4617, 0.4517, 0.7485], ["O", 0.1403, 0.9205, 0.6928], ["Ti", 0.5287, 0.2789, 0.8266], ["O", 0.85, 0.1434, 0.6483], ["N", 0.3217, 0.6633, 0.9597], ["O", 0.541, 0.1839, 0.6977], ["O", 0.5814, 0.6282, 0.7965], ["O", 0.5766, 0.6671, 0.9043], ["N", 0.5356, 0.5303, 0.6475], ["O", 0.6689, 0.0501, 0.7575], ["O", 0.8089, 0.4657, 0.9073], ["Ti", 0.3991, 0.4806, 0.817], ["O", 0.0046, 0.9811, 0.9647], ["Ti", 0.845, 0.3311, 0.9352], ["O", 0.3105, 0.3835, 0.6999], ["Si", 0.4964, 0.8507, 0.6639], ["O", 0.4788, 0.4967, 0.9637], ["O", 0.9879, 0.4989, 0.6501], ["Ti", 0.832, 0.3572, 0.8153], ["O", 0.3667, 0.1605, 0.6486], ["O", 0.0108, 0.8584, 0.9149], ["O", 0.6463, 0.8411, 0.6503], ["O", 0.4412, 0.9434, 0.7834], ["O", 0.824, 0.9129, 0.7506], ["Si", 0.1838, 0.0717, 0.8253], ["Si", 0.1245, 0.8083, 0.7186], ["O", 0.5426, 0.6493, 0.7028], ["Ti", 0.3215, 0.4909, 0.9458], ["O", 0.217, 0.6449, 0.8611], ["Si", 0.4682, 0.4836, 0.7137], ["O", 0.6508, 0.3478, 0.7469], ["O", 0.6684, 0.9507, 0.9126], ["O", 0.9641, 0.195, 0.7556], ["O", 0.6533, 0.3328, 0.859], ["N", 0.8651, 0.8334, 0.6939], ["O", 0.9708, 0.4503, 0.8458], ["Si", 0.3627, 0.805, 0.8667], ["O", 0.0482, 0.65, 0.7018], ["Ti", 0.4599, 0.8869, 0.739], ["Ti", 0.6623, 0.6456, 0.6729], ["O", 0.0546, 0.1643, 0.6917], ["O", 0.5927, 0.1645, 0.8104], ["O", 0.2269, 0.9859, 0.801]]}, "definitions": "The barrier for holes is the channel's valence edge less the insulator's, and that for electrons is the insulator's conduction edge less the channel's. By our own rule, the glass's valence edge passes over one filled level for every 20 anions, which in oxides usually puts it 0.2 to 0.7 eV under the highest, and with nitrogen can put it further. Its conduction edge passes over up to as many empty levels that are spread over fewer than ten atoms.", "run_times": ["r²SCAN and HSE06 on the channel's crystal (8 atoms): 8 s on 16 vCPUs (Intel Xeon).", "melt, quench and vibrations of the glass with PET-MAD, 6 runs (116 atoms): 1,697 to 2,317 s each on 4 vCPUs (AMD EPYC, Intel Xeon).", "r²SCAN relaxation of the glass in the DFT code, 6 runs (116 atoms): 208 to 825 s each on 16 vCPUs (AMD EPYC, Intel Xeon).", "levels of the glass in the DFT code, once with HSE06 and twice with dielectric-dependent PBE0, 6 runs (116 atoms): 332 to 835 s each on 16 vCPUs (AMD EPYC, Intel Xeon).", "melt and quench of the insulator on the channel with PET-MAD, 10 runs (281 atoms): 696 to 1,962 s each on 16 vCPUs (AMD EPYC, Intel Xeon).", "r²SCAN relaxation of the stack in the DFT code, 10 runs (377 atoms): 299 to 570 s each on 16 vCPUs (Intel Xeon)."]}